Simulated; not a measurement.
{"conductor": "TiB2 (AlB2 type)", "boundary": "(21-31) twin boundary", "disorientation_deg": 40, "series": ["The resistance of grain boundaries in TiB2 (AlB2 type): twins by 180° about the boundary's normal", "The resistance of the (21-31) twin boundary in AlB2 type conductors"], "method": "Landauer transmission at zero bias between two semi-infinite perfect crystals, from plane-wave PAW DFT in our DFT code, in r²SCAN, PBEsol and LDA, all on one structure. The junction's potential comes from a slab of 213 atoms, with about 25 Å or more of each crystal, k-points that span 57 Å or more, Fermi–Dirac occupations at 300 K and no search for lower electronic states. Each crystal's potential comes from a bulk run of its own. The plane waves fade out smoothly around 360 eV in r²SCAN, 330 eV in PBEsol and 360 eV in LDA. The conductance per area, G, is averaged over the electrons' energies at 300 K, with the atoms at rest, and is summed over 2,694 inequivalent k-points in r²SCAN, which the program refined. With G₁ and G₂ the perfect crystals' ballistic conductances, the specific resistance is 1/G − (1/G₁ + 1/G₂)/2, a formula that takes the arriving electrons' directions to be randomised. G is both spins' sum, as if they mixed freely in the crystals. 1 fΩ m² is 10⁻¹⁵ Ω m². In r²SCAN, PBEsol and LDA we left out the program's second self-consistent run, at 300 K and on refined k-points.", "structure_found_by": "The clean boundary is flat, ordered and at 0 K. 434 trials on interatomic potentials, ranked by the learned potential PET-MAD, proposed its forms, at the crystal's own composition. r²SCAN relaxed the best in a periodic bicrystal, whose boundaries are about 13 Å apart, and this is the lowest that ended soundly, or the simplest that ties with it. It was then set between two perfect crystals at r²SCAN's lattice, which were held at the offset of that bicrystal's grains, and r²SCAN relaxed the 18 Å between them again, in a slab with about 7 Å or more of each.", "tests": "On 15 ordered grain boundaries in 11 conductors, 25 Å of each crystal in the slab changed the resistance by at most 0.5%. Relaxing a region about 10 Å thicker around each of those boundaries changed its resistance by at most 2%. As a second code, SIESTA with TBtrans repeated 200 of our smaller ordered boundaries in PBEsol, on the same structures and by the same formula. Of those, 95 had a guest, and 183 were drawn at random. It gave no result on 2 more. Our DFT code's whole resistance differed from SIESTA's by a median 1.3%, and by at most 20%.", "lab_check": "We found no usable measurement of the resistance of a boundary or fault in such a compound. On elemental metals' clean boundaries this method missed its lab check, as in earlier studies, since real polycrystals resisted up to several times as much.", "doubts": ["Some of these results are doubtful; see the notes after them."], "results": {"r²SCAN": {"specific_resistance_fOhm_m2": 4.49, "conductance_per_fOhm_m2": 0.1355, "perfect_crystal's_ballistic_conductance_per_fOhm_m2": 0.346, "percent_of_channels_reflected": 60.8, "specific_resistance_by_spin_fOhm_m2": {"up": 7.45, "down": 10.9}, "program's_estimate_of_the_k_sum's_error_in_the_conductance_percent": 0.8}, "PBEsol": {"specific_resistance_fOhm_m2": 4.76, "conductance_per_fOhm_m2": 0.1302, "perfect_crystal's_ballistic_conductance_per_fOhm_m2": 0.342, "percent_of_channels_reflected": 61.9, "specific_resistance_by_spin_fOhm_m2": {"up": 8.8, "down": 10.2}, "program's_estimate_of_the_k_sum's_error_in_the_conductance_percent": 0.9}, "LDA": {"specific_resistance_fOhm_m2": 4.81, "conductance_per_fOhm_m2": 0.1292, "perfect_crystal's_ballistic_conductance_per_fOhm_m2": 0.342, "percent_of_channels_reflected": 62.2, "specific_resistance_by_spin_fOhm_m2": {"up": 9.61, "down": 9.61}, "program's_estimate_of_the_k_sum's_error_in_the_conductance_percent": 0.9}}, "range_across_methods_as_percent_of_their_mean": 6.9, "resistivity_that_one_such_boundary_across_a_line_every_10_nm_would_add_uOhm_cm": {"r²SCAN": 44.9, "PBEsol": 47.6, "LDA": 48.1}, "copper_calculated_likewise": {"boundary": "Σ5 (210)[001] symmetric tilt boundary", "specific_resistance_fOhm_m2": {"r²SCAN": 0.142, "PBEsol": 0.14, "LAK": 0.146}, "this_boundary's_over_that": {"r²SCAN": 32, "PBEsol": 34}}, "the_boundary": {"about": "In r²SCAN, for the clean boundary in the periodic bicrystal. A bond joins unlike atoms within 2.97 Å. An atom is disturbed if its neighbours lie, as a root mean square, over a tenth of the shortest bond from their places in either grain.", "lattice_constants_A": [3.025, 3.025, 3.222], "energy_J_m2": 2.933, "excess_volume_A3_per_A2": 0.26, "repeat's_area_A2": 27.0, "the_boundary's_plane_is": "a mirror", "disturbed_atoms_per_nm2": 48.2, "net_bonds_missing_per_nm2": 14.8, "shortest_distances_A": {"bicrystal": {"B–B": 1.72, "B–Ti": 2.24, "Ti–Ti": 2.5}, "bulk": {"B–B": 1.75, "B–Ti": 2.38, "Ti–Ti": 3.02}}}, "its_electrons": {"method": "r²SCAN", "percent_reflected_at_0.15_eV_below_the_Fermi_level_at_it_and_0.15_eV_above": [59, 60, 63], "least_and_most_Bader_charge_e": {"between_the_crystals": {"B": [-0.84, -0.6], "Ti": [1.36, 1.57]}, "in_the_lower_crystal": {"Ti": 1.54, "B": -0.77}}, "least_and_most_moment_muB": {"B": [-0.02, 0.0], "Ti": [-0.24, 0.0]}}, "structure": {"repeat_in_the_plane_A": [[4.4195, 0.0, 0.0], [0.7561, 6.104, 0.0]], "lower_crystal": {"fills_the_heights_below_A": 3.442, "vectors_A": [[4.4195, 0.0, 0.0], [0.7561, 6.104, 0.0], [2.0702, 1.9919, 0.9464]], "atoms_A": [["Ti", 4.798, 4.176, 3.916], ["B", 4.658, 5.793, 5.651], ["B", 3.623, 4.423, 5.966]]}, "atoms_between_A": [["B", 0.517, 1.811, 3.76], ["Ti", 4.796, 4.178, 3.918], ["B", 3.903, 0.439, 4.073], ["B", 2.587, 3.804, 4.708], ["Ti", 1.69, 0.065, 4.861], ["B", 1.552, 2.432, 5.022], ["B", 4.657, 5.795, 5.652], ["Ti", 3.763, 2.059, 5.815], ["B", 3.623, 4.424, 5.97], ["B", 1.553, 1.684, 6.601], ["Ti", 1.41, 4.051, 6.761], ["B", 0.517, 0.312, 6.91], ["B", 3.621, 3.679, 7.553], ["Ti", 3.483, 6.041, 7.695], ["B", 2.588, 2.308, 7.863], ["B", 1.265, 5.666, 8.487], ["Ti", 0.373, 1.933, 8.652], ["B", 4.648, 4.299, 8.829], ["B", 2.602, 1.557, 9.443], ["Ti", 2.442, 3.926, 9.61], ["B", 1.558, 0.172, 9.713], ["B", 4.634, 3.563, 10.442], ["Ti", 4.498, 5.928, 10.565], ["B", 3.611, 2.187, 10.78], ["B", 2.296, 5.547, 11.266], ["Ti", 1.398, 1.791, 11.322], ["B", 1.256, 4.208, 11.677], ["B", 3.514, 1.475, 12.563], ["B", 2.444, 0.115, 12.563], ["Ti", 3.466, 3.84, 12.563], ["B", 1.256, 4.208, 13.449], ["Ti", 1.398, 1.791, 13.804], ["B", 2.296, 5.547, 13.861], ["B", 3.611, 2.187, 14.346], ["Ti", 4.498, 5.928, 14.561], ["B", 4.634, 3.563, 14.684], ["B", 1.558, 0.172, 15.413], ["Ti", 2.442, 3.926, 15.517], ["B", 2.602, 1.557, 15.684], ["B", 4.648, 4.299, 16.298], ["Ti", 0.373, 1.933, 16.475], ["B", 1.265, 5.666, 16.64], ["B", 2.588, 2.308, 17.264], ["Ti", 3.483, 6.041, 17.431], ["B", 3.621, 3.679, 17.573], ["B", 0.517, 0.312, 18.216], ["Ti", 1.41, 4.051, 18.365], ["B", 1.553, 1.684, 18.526], ["B", 3.623, 4.424, 19.156], ["Ti", 3.763, 2.059, 19.311], ["B", 4.657, 5.795, 19.475], ["B", 1.552, 2.432, 20.105], ["Ti", 1.69, 0.065, 20.266], ["B", 2.587, 3.804, 20.418], ["B", 3.903, 0.439, 21.053], ["Ti", 4.796, 4.178, 21.208], ["B", 0.517, 1.811, 21.367]], "upper_crystal": {"fills_the_heights_above_A": 21.684, "vectors_A": [[-4.4195, 0.0, 0.0], [-0.7561, -6.104, 0.0], [-2.0702, -1.9919, 0.9464]], "atoms_A": [["Ti", 0.378, 1.928, 16.479], ["B", 0.518, 0.311, 18.214], ["B", 1.553, 1.681, 18.529]]}}, "notes_on_the_results": {"doubts": ["In PBEsol and LDA: the program warned of lost moment."]}, "run_times": ["r²SCAN relaxation between two leads, in our DFT code (99 atoms): 118 s on 32 vCPUs (AMD EPYC).", "r²SCAN transmission in our DFT code (213 atoms): 433 s on one H100.", "PBEsol transmission in our DFT code (213 atoms): 429 s on one H100.", "LDA transmission in our DFT code (213 atoms): 457 s on one H100."]}